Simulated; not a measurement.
{"material": "amorphous Si₁O₁.₄₅N₀.₃₆ on Si₃Ge", "family": "amorphous insulators on silicon, germanium and other cubic channels", "design": {"channel": "Si3Ge", "host": "Si", "guest": "Si", "share": 0.2, "nitrogen": 0.2}, "what": "one periodic stack of amorphous Si₁O₁.₄₅N₀.₃₆ and Si₃Ge(001), with two interfaces", "formula": "Ge24N20O82Si112", "method": "A stack is periodic, with two abrupt interfaces on Si₃Ge(001), and has no native oxide, interlayer, hydrogen or fixed charge. The insulator has just enough extra anions to take the electrons of the faces' cut bonds. The channel is an unstrained, ordered cell of eight atoms, and not a random alloy. The insulator was melted and quenched between the faces by the learned potential PET-MAD, with every mass set to 25 u, under restraints that keep the channel whole, its back bonds free of anions, the anions apart and the film unpolarised. Then r²SCAN relaxed it for up to about eight steps at one k-point, with the channel's inner planes held, and lined up the two sides by the potentials at their atoms. The insulator's edges are medians over 6 cells of the glass alone, which PET-MAD quenched and r²SCAN relaxed. They are from PBE0 with 1/ε∞ of exact exchange, in one snapshot of PET-MAD's zero-point and 300 K vibrations. The channel's edges are HSE06's at r²SCAN's lattice, with the valence edge raised as spin–orbit coupling raises r²SCAN's. The code is our DFT code, but for the channel's lattice and spin–orbit shift and the glass's ε∞, which are VASP's.", "check_against_measurements": {"summary": "This method failed its check, against internal photoemission from one group on 12 channels and photoemission from seven groups on silicon. Between channels, a change in the insulator's conduction edge over the channel's valence edge was 0.68 eV off (root mean square), where 0.5 was allowed and predicting no change gives 0.70. A change of insulator was 0.69 eV off for electrons, against 0.64, and 0.87 for holes, against 0.92. Without silica, both were about twice as far off as predicting no change. Against internal photoemission, the conduction edges of insulators other than silica lay 0.5 eV too low on silicon, on average, and 0.5 eV too high on germanium. Barriers for holes were 0.7 eV too high on average, and Al₂O₃'s and HfO₂'s on silicon 0.9 to 2.3 eV too high. Nine of the alloy channels weren't compared, SiGe among them. The channel's gap, which the barrier for electrons subtracts, is unchecked, as are the density, the permittivity and the bonds.", "properties": {}}, "caveats": ["The potential feels no long-range field, and it sets where the ions near the interface end up, and so the interface's dipole. Melting eight pairs again in r²SCAN moved their mean barriers by up to 0.7 eV, and the standard errors leave that out.", "A stack has a gap if r²SCAN gives it over 0.3 eV at its one k-point. The others are averaged in, and the mean is unsound if they are the majority.", "By our own rule, a cell is partly crystallised if its cations' strongest Bragg peak is over half a perfect crystal's. Glassy ones have 0.15 to 0.4 of it, and some lie between.", "The hybrid's gaps of these glasses can miss those of real films by about 2 eV either way. Silica's is 9.9 eV against a measured 8.9 (Afanas'ev and Stesmans, 2000)."], "against_photoemission": "This very pair wasn't compared. In the check's SiO₂ on Si, the insulator's conduction edge over the channel's valence edge is 0.11 eV below the median of 3 series of measurements (whose values span 0.2 eV), and the barrier for holes is 1.13 eV above the median of 5 series of measurements (whose values span 0.5 eV). Nitrogen moves the valence edge, and this design may miss by another amount.", "this_stack": {"electron_barrier_ev": 4.026, "hole_barrier_ev": 2.456, "r2scan_gap_at_one_k_point_ev": 0.021}, "mean_of_all_stacks": {"electron_barrier_ev": 3.09, "hole_barrier_ev": 3.392, "percent_with_a_gap": 80.0}, "partly_crystallised": false, "strongest_bragg_peak_of_the_cations": 0.179, "mean_atom_of_the_channel_faces": {"bonds_to_insulator_anions": 1.812, "bonds_to_insulator_cations": 0.0, "bonds_along_the_face": 0.0, "share_with_under_four_bonds": 0.25}, "largest_force_left_ev_angstrom": 0.061, "quench_ps": 13.8, "structure_from_learned_potential": {"lattice_angstrom": [[10.99, 0.0, 0.0], [0.0, 10.99, 0.0], [0.0, 0.0, 32.218]], "sites_fractional": [["Si", 0.9907, 0.9349, 0.4336], ["Si", 0.2906, 0.2734, 0.4252], ["Si", 0.9971, 0.4974, 0.4319], ["Si", 0.3104, 0.7887, 0.4264], ["Si", 0.5031, 0.9959, 0.414], ["Si", 0.7074, 0.1893, 0.4198], ["Si", 0.4658, 0.4821, 0.4317], ["Si", 0.7552, 0.7642, 0.4241], ["Ge", 0.1338, 0.3837, 0.3876], ["Si", 0.3767, 0.1307, 0.3799], ["Ge", 0.1364, 0.8616, 0.385], ["Si", 0.3787, 0.6235, 0.3844], ["Ge", 0.6214, 0.3731, 0.3898], ["Si", 0.8931, 0.1129, 0.3933], ["Ge", 0.6288, 0.8664, 0.3771], ["Si", 0.871, 0.6144, 0.3873], ["Si", 0.0039, 0.2504, 0.3458], ["Ge", 0.2468, 0.0016, 0.3404], ["Si", 0.9974, 0.7415, 0.3429], ["Ge", 0.2495, 0.5049, 0.3404], ["Si", 0.5022, 0.2533, 0.3403], ["Ge", 0.7597, 0.0065, 0.3416], ["Si", 0.4979, 0.7431, 0.3391], ["Ge", 0.7486, 0.4972, 0.3423], ["Si", 0.1236, 0.1264, 0.2985], ["Si", 0.3764, 0.3736, 0.2985], ["Si", 0.1236, 0.6264, 0.2985], ["Si", 0.3764, 0.8736, 0.2985], ["Si", 0.6236, 0.1264, 0.2985], ["Si", 0.8764, 0.3736, 0.2985], ["Si", 0.6236, 0.6264, 0.2985], ["Si", 0.8764, 0.8736, 0.2985], ["Si", 0.9986, 0.0014, 0.2568], ["Si", 0.2514, 0.2486, 0.2568], ["Si", 0.9986, 0.5014, 0.2568], ["Si", 0.2514, 0.7486, 0.2568], ["Si", 0.4986, 0.0014, 0.2568], ["Si", 0.7514, 0.2486, 0.2568], ["Si", 0.4986, 0.5014, 0.2568], ["Si", 0.7514, 0.7486, 0.2568], ["Ge", 0.1236, 0.3736, 0.2141], ["Si", 0.3764, 0.1264, 0.2141], ["Ge", 0.1236, 0.8736, 0.2141], ["Si", 0.3764, 0.6264, 0.2141], ["Ge", 0.6236, 0.3736, 0.2141], ["Si", 0.8764, 0.1264, 0.2141], ["Ge", 0.6236, 0.8736, 0.2141], ["Si", 0.8764, 0.6264, 0.2141], ["Si", 0.9986, 0.2486, 0.1706], ["Ge", 0.2514, 0.0014, 0.1706], ["Si", 0.9986, 0.7486, 0.1706], ["Ge", 0.2514, 0.5014, 0.1706], ["Si", 0.4986, 0.2486, 0.1706], ["Ge", 0.7514, 0.0014, 0.1706], ["Si", 0.4986, 0.7486, 0.1706], ["Ge", 0.7514, 0.5014, 0.1706], ["Si", 0.1236, 0.1264, 0.1279], ["Si", 0.3764, 0.3736, 0.1279], ["Si", 0.1236, 0.6264, 0.1279], ["Si", 0.3764, 0.8736, 0.1279], ["Si", 0.6236, 0.1264, 0.1279], ["Si", 0.8764, 0.3736, 0.1279], ["Si", 0.6236, 0.6264, 0.1279], ["Si", 0.8764, 0.8736, 0.1279], ["Si", 0.9909, 0.0155, 0.0872], ["Si", 0.2438, 0.2567, 0.0852], ["Si", 0.9924, 0.505, 0.0864], ["Si", 0.2472, 0.7491, 0.0824], ["Si", 0.5055, 0.9933, 0.0873], ["Si", 0.7524, 0.251, 0.0857], ["Si", 0.492, 0.5062, 0.0831], ["Si", 0.7451, 0.7549, 0.0866], ["Ge", 0.1041, 0.376, 0.0408], ["Si", 0.386, 0.1311, 0.0513], ["Ge", 0.1205, 0.9017, 0.0438], ["Si", 0.3629, 0.6234, 0.0352], ["Ge", 0.6312, 0.3817, 0.0437], ["Si", 0.8695, 0.1295, 0.04], ["Ge", 0.6186, 0.8658, 0.0386], ["Si", 0.8644, 0.6306, 0.0456], ["Si", 0.995, 0.2467, 0.9925], ["Ge", 0.2881, 0.9984, 0.0046], ["Si", 0.9735, 0.7347, 0.994], ["Ge", 0.1689, 0.5293, 0.987], ["Si", 0.5085, 0.2438, 0.0078], ["Ge", 0.7505, 0.9987, 0.9931], ["Si", 0.4677, 0.7621, 0.991], ["Ge", 0.7125, 0.5493, 0.0011], ["O", 0.0608, 0.5008, 0.9442], ["O", 0.2216, 0.3451, 0.6631], ["Si", 0.8611, 0.2187, 0.8179], ["O", 0.993, 0.8752, 0.0087], ["Si", 0.4805, 0.6465, 0.7416], ["O", 0.4825, 0.0577, 0.572], ["N", 0.3426, 0.2192, 0.5264], ["N", 0.2966, 0.9008, 0.888], ["O", 0.9643, 0.8138, 0.7032], ["O", 0.5924, 0.2515, 0.5126], ["O", 0.0605, 0.848, 0.8984], ["O", 0.3286, 0.6118, 0.5421], ["Si", 0.0831, 0.7672, 0.5908], ["O", 0.8224, 0.4992, 0.7371], ["O", 0.1969, 0.6821, 0.6037], ["O", 0.639, 0.1876, 0.7301], ["O", 0.4587, 0.6614, 0.8654], ["O", 0.7943, 0.7115, 0.5341], ["Si", 0.0542, 0.9602, 0.5259], ["N", 0.8541, 0.7248, 0.8692], ["Si", 0.2119, 0.8216, 0.8023], ["O", 0.2879, 0.2688, 0.8317], ["Si", 0.8306, 0.9691, 0.7937], ["O", 0.7687, 0.7666, 0.66], ["O", 0.4598, 0.2376, 0.7817], ["N", 0.2506, 0.3474, 0.7479], ["Si", 0.9045, 0.4665, 0.6964], ["Si", 0.6051, 0.2615, 0.7725], ["N", 0.9375, 0.0942, 0.7921], ["O", 0.211, 0.1277, 0.78], ["Si", 0.1585, 0.3192, 0.7094], ["Si", 0.1085, 0.048, 0.6063], ["N", 0.6953, 0.3677, 0.5845], ["N", 0.1246, 0.9357, 0.8243], ["O", 0.9824, 0.7776, 0.6257], ["O", 0.1117, 0.9934, 0.6535], ["O", 0.5105, 0.7031, 0.9465], ["Si", 0.8867, 0.6947, 0.8177], ["O", 0.2337, 0.4346, 0.5903], ["Si", 0.9721, 0.4549, 0.8391], ["O", 0.2998, 0.0776, 0.9505], ["O", 0.6074, 0.089, 0.4369], ["N", 0.4046, 0.3495, 0.4545], ["Si", 0.5138, 0.6071, 0.9078], ["O", 0.7206, 0.108, 0.5648], ["Si", 0.9078, 0.7329, 0.6661], ["O", 0.6321, 0.9067, 0.5253], ["N", 0.2621, 0.3062, 0.912], ["Si", 0.3726, 0.1593, 0.5762], ["N", 0.0553, 0.8757, 0.4813], ["O", 0.1111, 0.6803, 0.9952], ["O", 0.9101, 0.9996, 0.5285], ["Si", 0.6667, 0.7629, 0.5167], ["Si", 0.6318, 0.0377, 0.7248], ["O", 0.4072, 0.5755, 0.6191], ["Si", 0.7108, 0.5288, 0.7691], ["O", 0.2906, 0.972, 0.7078], ["O", 0.0176, 0.6919, 0.5521], ["O", 0.678, 0.7445, 0.4664], ["Si", 0.1569, 0.9435, 0.8773], ["Si", 0.236, 0.3684, 0.8622], ["O", 0.3288, 0.8914, 0.7849], ["O", 0.7659, 0.9742, 0.8388], ["O", 0.9234, 0.3087, 0.9539], ["Si", 0.3727, 0.9493, 0.9268], ["O", 0.4721, 0.5823, 0.4692], ["O", 0.5055, 0.0056, 0.9165], ["O", 0.109, 0.1779, 0.9697], ["O", 0.3113, 0.4902, 0.852], ["N", 0.6367, 0.9793, 0.6786], ["O", 0.9474, 0.5969, 0.6776], ["Si", 0.1585, 0.032, 0.7001], ["N", 0.8807, 0.4741, 0.883], ["O", 0.8257, 0.4053, 0.6587], ["Si", 0.2898, 0.5734, 0.59], ["O", 0.6311, 0.5325, 0.6428], ["Si", 0.0901, 0.0529, 0.7907], ["Si", 0.4575, 0.5804, 0.5201], ["Si", 0.7435, 0.4625, 0.6206], ["Si", 0.5107, 0.6092, 0.6535], ["Si", 0.1931, 0.2115, 0.5082], ["O", 0.1342, 0.0881, 0.8925], ["N", 0.7625, 0.5912, 0.8154], ["O", 0.2586, 0.7466, 0.4724], ["Si", 0.0137, 0.8293, 0.7486], ["O", 0.5045, 0.2525, 0.9093], ["O", 0.7386, 0.9819, 0.7559], ["N", 0.8528, 0.2486, 0.5279], ["N", 0.9049, 0.8243, 0.7868], ["O", 0.8326, 0.5717, 0.5992], ["O", 0.9048, 0.7432, 0.9498], ["O", 0.444, 0.4837, 0.9227], ["Si", 0.649, 0.8549, 0.6523], ["O", 0.4117, 0.6058, 0.7845], ["O", 0.1352, 0.7605, 0.7631], ["O", 0.654, 0.5761, 0.8976], ["O", 0.6584, 0.8978, 0.6024], ["N", 0.051, 0.6126, 0.4596], ["O", 0.4751, 0.4382, 0.5306], ["N", 0.3782, 0.8821, 0.9761], ["Si", 0.8099, 0.0558, 0.8797], ["Si", 0.8865, 0.6137, 0.5553], ["O", 0.2043, 0.2026, 0.4581], ["Si", 0.3923, 0.9152, 0.7408], ["O", 0.2449, 0.7083, 0.8312], ["O", 0.127, 0.1722, 0.7027], ["O", 0.501, 0.0074, 0.7478], ["Si", 0.9516, 0.3601, 0.5104], ["O", 0.7025, 0.1201, 0.9059], ["O", 0.4087, 0.3177, 0.9797], ["Si", 0.6158, 0.9893, 0.5677], ["Si", 0.4052, 0.3439, 0.93], ["O", 0.5389, 0.7532, 0.65], ["N", 0.1115, 0.915, 0.5732], ["O", 0.4562, 0.5706, 0.6988], ["O", 0.814, 0.508, 0.9605], ["Si", 0.7027, 0.2723, 0.5479], ["O", 0.4079, 0.8987, 0.4375], ["O", 0.625, 0.4088, 0.7716], ["O", 0.7148, 0.2176, 0.805], ["O", 0.4075, 0.2738, 0.6068], ["O", 0.9962, 0.589, 0.8161], ["O", 0.9167, 0.4903, 0.5299], ["O", 0.9158, 0.3541, 0.8069], ["O", 0.5882, 0.1485, 0.9773], ["O", 0.0952, 0.3978, 0.8572], ["O", 0.9754, 0.1161, 0.594], ["O", 0.6263, 0.637, 0.7495], ["N", 0.895, 0.1744, 0.866], ["Si", 0.8762, 0.1178, 0.5562], ["Si", 0.1122, 0.7322, 0.477], ["O", 0.0739, 0.9741, 0.742], ["O", 0.4394, 0.782, 0.7277], ["O", 0.5587, 0.6773, 0.5349], ["Si", 0.7749, 0.5857, 0.8699], ["Si", 0.5732, 0.1318, 0.9257], ["Si", 0.9232, 0.4482, 0.9343], ["Si", 0.4545, 0.312, 0.5057], ["Si", 0.1946, 0.1701, 0.9283], ["Si", 0.3079, 0.2518, 0.7819], ["O", 0.8567, 0.9488, 0.9111], ["O", 0.1297, 0.0835, 0.5181], ["O", 0.937, 0.3851, 0.4599], ["O", 0.0246, 0.3877, 0.7075], ["Si", 0.2645, 0.311, 0.618], ["N", 0.2244, 0.1552, 0.5984], ["O", 0.8603, 0.8664, 0.4323], ["Si", 0.3582, 0.6153, 0.8317], ["Si", 0.9192, 0.8158, 0.9058], ["O", 0.0933, 0.3175, 0.5191]]}, "structure_after_r2scan": {"lattice_angstrom": [[10.99, 0.0, 0.0], [0.0, 10.99, 0.0], [0.0, 0.0, 32.218]], "sites_fractional": [["Si", 0.9913, 0.9293, 0.4339], ["Si", 0.2921, 0.2643, 0.4257], ["Si", 0.9994, 0.4918, 0.4325], ["Si", 0.3143, 0.7831, 0.4259], ["Si", 0.5052, 0.9903, 0.4137], ["Si", 0.7089, 0.1808, 0.4176], ["Si", 0.4677, 0.4735, 0.4319], ["Si", 0.7589, 0.7597, 0.4251], ["Ge", 0.1385, 0.38, 0.3886], ["Si", 0.3786, 0.1255, 0.3799], ["Ge", 0.1374, 0.8574, 0.3853], ["Si", 0.3838, 0.6192, 0.3843], ["Ge", 0.6239, 0.3685, 0.3894], ["Si", 0.8991, 0.1102, 0.3941], ["Ge", 0.6327, 0.8608, 0.3773], ["Si", 0.8732, 0.6099, 0.3882], ["Si", 0.0053, 0.2499, 0.3457], ["Ge", 0.2465, 0.9997, 0.3403], ["Si", 0.9967, 0.7391, 0.3429], ["Ge", 0.2501, 0.5048, 0.3405], ["Si", 0.5007, 0.2518, 0.3401], ["Ge", 0.7598, 0.0063, 0.342], ["Si", 0.4985, 0.7422, 0.3387], ["Ge", 0.7486, 0.4969, 0.3421], ["Si", 0.1236, 0.1264, 0.2985], ["Si", 0.3764, 0.3736, 0.2985], ["Si", 0.1236, 0.6264, 0.2985], ["Si", 0.3764, 0.8736, 0.2985], ["Si", 0.6236, 0.1264, 0.2985], ["Si", 0.8764, 0.3736, 0.2985], ["Si", 0.6236, 0.6264, 0.2985], ["Si", 0.8764, 0.8736, 0.2985], ["Si", 0.9986, 0.0014, 0.2568], ["Si", 0.2514, 0.2486, 0.2568], ["Si", 0.9986, 0.5014, 0.2568], ["Si", 0.2514, 0.7486, 0.2568], ["Si", 0.4986, 0.0014, 0.2568], ["Si", 0.7514, 0.2486, 0.2568], ["Si", 0.4986, 0.5014, 0.2568], ["Si", 0.7514, 0.7486, 0.2568], ["Ge", 0.1236, 0.3736, 0.2141], ["Si", 0.3764, 0.1264, 0.2141], ["Ge", 0.1236, 0.8736, 0.2141], ["Si", 0.3764, 0.6264, 0.2141], ["Ge", 0.6236, 0.3736, 0.2141], ["Si", 0.8764, 0.1264, 0.2141], ["Ge", 0.6236, 0.8736, 0.2141], ["Si", 0.8764, 0.6264, 0.2141], ["Si", 0.9986, 0.2486, 0.1706], ["Ge", 0.2514, 0.0014, 0.1706], ["Si", 0.9986, 0.7486, 0.1706], ["Ge", 0.2514, 0.5014, 0.1706], ["Si", 0.4986, 0.2486, 0.1706], ["Ge", 0.7514, 0.0014, 0.1706], ["Si", 0.4986, 0.7486, 0.1706], ["Ge", 0.7514, 0.5014, 0.1706], ["Si", 0.1236, 0.1264, 0.1279], ["Si", 0.3764, 0.3736, 0.1279], ["Si", 0.1236, 0.6264, 0.1279], ["Si", 0.3764, 0.8736, 0.1279], ["Si", 0.6236, 0.1264, 0.1279], ["Si", 0.8764, 0.3736, 0.1279], ["Si", 0.6236, 0.6264, 0.1279], ["Si", 0.8764, 0.8736, 0.1279], ["Si", 0.9923, 0.0131, 0.0873], ["Si", 0.245, 0.2547, 0.0856], ["Si", 0.9948, 0.5023, 0.0866], ["Si", 0.2482, 0.7469, 0.0823], ["Si", 0.507, 0.9908, 0.0876], ["Si", 0.7557, 0.2486, 0.0855], ["Si", 0.4925, 0.5044, 0.0832], ["Si", 0.7438, 0.7566, 0.0871], ["Ge", 0.1021, 0.3667, 0.0413], ["Si", 0.3868, 0.1281, 0.0519], ["Ge", 0.1255, 0.9011, 0.0448], ["Si", 0.3634, 0.6196, 0.0346], ["Ge", 0.6287, 0.3767, 0.0441], ["Si", 0.8678, 0.1215, 0.0401], ["Ge", 0.6196, 0.8667, 0.0387], ["Si", 0.8729, 0.638, 0.0481], ["Si", 0.9942, 0.2374, 0.9935], ["Ge", 0.2929, 0.9925, 0.0059], ["Si", 0.9778, 0.7364, 0.9944], ["Ge", 0.1686, 0.5225, 0.9917], ["Si", 0.5087, 0.2383, 0.008], ["Ge", 0.753, 0.9919, 0.9922], ["Si", 0.4714, 0.7584, 0.9924], ["Ge", 0.7322, 0.5365, 0.0051], ["O", 0.0702, 0.4863, 0.947], ["O", 0.2292, 0.3306, 0.6647], ["Si", 0.8662, 0.2113, 0.8176], ["O", 0.0042, 0.8768, 0.0071], ["Si", 0.4874, 0.6386, 0.7423], ["O", 0.4862, 0.0491, 0.5724], ["N", 0.3453, 0.2103, 0.5265], ["N", 0.2991, 0.8944, 0.8894], ["O", 0.9673, 0.8008, 0.7051], ["O", 0.5956, 0.2417, 0.5129], ["O", 0.0628, 0.8402, 0.8992], ["O", 0.3285, 0.5988, 0.5429], ["Si", 0.0833, 0.757, 0.5917], ["O", 0.8286, 0.4887, 0.7385], ["O", 0.1969, 0.6712, 0.6044], ["O", 0.6406, 0.1786, 0.7307], ["O", 0.4636, 0.6539, 0.8674], ["O", 0.7916, 0.6983, 0.5347], ["Si", 0.0574, 0.9519, 0.5265], ["N", 0.8554, 0.717, 0.8703], ["Si", 0.2163, 0.8108, 0.8037], ["O", 0.2886, 0.2558, 0.8326], ["Si", 0.8343, 0.9608, 0.7936], ["O", 0.7711, 0.7589, 0.6614], ["O", 0.4639, 0.2296, 0.7832], ["N", 0.251, 0.3368, 0.7497], ["Si", 0.9072, 0.4563, 0.6967], ["Si", 0.6086, 0.2531, 0.773], ["N", 0.9427, 0.0854, 0.7928], ["O", 0.2179, 0.115, 0.7805], ["Si", 0.1614, 0.3084, 0.7102], ["Si", 0.1122, 0.0376, 0.6067], ["N", 0.6977, 0.3543, 0.5857], ["N", 0.129, 0.9263, 0.8252], ["O", 0.9865, 0.7717, 0.6278], ["O", 0.1167, 0.9844, 0.6541], ["O", 0.5192, 0.6963, 0.9487], ["Si", 0.8886, 0.6867, 0.8187], ["O", 0.2334, 0.4238, 0.5918], ["Si", 0.9772, 0.4487, 0.84], ["O", 0.3017, 0.0728, 0.9517], ["O", 0.6102, 0.0842, 0.4366], ["N", 0.4058, 0.3412, 0.4547], ["Si", 0.5193, 0.6002, 0.9097], ["O", 0.7242, 0.0983, 0.5654], ["Si", 0.9102, 0.7238, 0.6671], ["O", 0.6348, 0.8973, 0.5261], ["N", 0.2646, 0.2993, 0.9125], ["Si", 0.3756, 0.1506, 0.5765], ["N", 0.0601, 0.8717, 0.481], ["O", 0.1117, 0.674, 0.9954], ["O", 0.9128, 0.9895, 0.5291], ["Si", 0.6666, 0.7533, 0.5169], ["Si", 0.6334, 0.0289, 0.7257], ["O", 0.4066, 0.5651, 0.6204], ["Si", 0.7157, 0.5192, 0.7698], ["O", 0.2945, 0.9621, 0.709], ["O", 0.0136, 0.6826, 0.5544], ["O", 0.6783, 0.7359, 0.4665], ["Si", 0.1597, 0.9358, 0.8783], ["Si", 0.2414, 0.36, 0.8622], ["O", 0.3333, 0.8793, 0.786], ["O", 0.768, 0.9683, 0.8384], ["O", 0.9213, 0.3014, 0.9555], ["Si", 0.375, 0.9457, 0.9276], ["O", 0.4697, 0.574, 0.4693], ["O", 0.5079, 0.0026, 0.918], ["O", 0.1107, 0.1731, 0.9705], ["O", 0.3225, 0.4782, 0.8517], ["N", 0.6347, 0.9681, 0.6797], ["O", 0.9482, 0.5868, 0.6777], ["Si", 0.1624, 0.0218, 0.7009], ["N", 0.8872, 0.467, 0.8846], ["O", 0.826, 0.3947, 0.66], ["Si", 0.2899, 0.5624, 0.591], ["O", 0.6321, 0.5215, 0.6435], ["Si", 0.0956, 0.0424, 0.7911], ["Si", 0.457, 0.5709, 0.5203], ["Si", 0.7444, 0.4509, 0.6214], ["Si", 0.5123, 0.5986, 0.654], ["Si", 0.1954, 0.2033, 0.5086], ["O", 0.1347, 0.0802, 0.8938], ["N", 0.766, 0.581, 0.8167], ["O", 0.263, 0.738, 0.4716], ["Si", 0.018, 0.8186, 0.7499], ["O", 0.5079, 0.2505, 0.9102], ["O", 0.7433, 0.9747, 0.7557], ["N", 0.8566, 0.2388, 0.5284], ["N", 0.9084, 0.8163, 0.788], ["O", 0.8328, 0.5605, 0.6002], ["O", 0.9054, 0.7412, 0.951], ["O", 0.4455, 0.4799, 0.9254], ["Si", 0.6505, 0.8444, 0.6528], ["O", 0.4209, 0.599, 0.7859], ["O", 0.1387, 0.7496, 0.7647], ["O", 0.6588, 0.5645, 0.8998], ["O", 0.6615, 0.8896, 0.6033], ["N", 0.0479, 0.6094, 0.4603], ["O", 0.4801, 0.4291, 0.5301], ["N", 0.3814, 0.8773, 0.9768], ["Si", 0.8111, 0.0486, 0.8793], ["Si", 0.8856, 0.6029, 0.5562], ["O", 0.2051, 0.1934, 0.4583], ["Si", 0.3966, 0.9056, 0.7419], ["O", 0.2506, 0.6979, 0.8328], ["O", 0.1286, 0.1612, 0.7046], ["O", 0.5045, 0.9988, 0.7498], ["Si", 0.9543, 0.3515, 0.5108], ["O", 0.704, 0.1172, 0.9047], ["O", 0.4082, 0.3126, 0.9805], ["Si", 0.6191, 0.9802, 0.5684], ["Si", 0.4062, 0.3394, 0.9308], ["O", 0.5412, 0.7424, 0.6501], ["N", 0.1138, 0.9044, 0.5737], ["O", 0.4602, 0.5619, 0.7], ["O", 0.8267, 0.5069, 0.9625], ["Si", 0.706, 0.2619, 0.5483], ["O", 0.4099, 0.8948, 0.4375], ["O", 0.6285, 0.4003, 0.7722], ["O", 0.72, 0.2103, 0.8052], ["O", 0.4105, 0.2653, 0.6068], ["O", 0.9996, 0.5829, 0.8173], ["O", 0.9175, 0.4804, 0.5306], ["O", 0.9216, 0.3468, 0.8082], ["O", 0.5909, 0.1478, 0.9773], ["O", 0.1017, 0.3942, 0.858], ["O", 0.9781, 0.1052, 0.5949], ["O", 0.6332, 0.6285, 0.75], ["N", 0.8986, 0.1666, 0.8661], ["Si", 0.8802, 0.1079, 0.5567], ["Si", 0.1162, 0.7288, 0.4744], ["O", 0.0781, 0.9631, 0.7427], ["O", 0.4469, 0.7741, 0.7286], ["O", 0.5561, 0.6702, 0.5347], ["Si", 0.7784, 0.577, 0.8713], ["Si", 0.5763, 0.1288, 0.9258], ["Si", 0.9314, 0.4402, 0.9354], ["Si", 0.4578, 0.3024, 0.5058], ["Si", 0.1958, 0.1636, 0.929], ["Si", 0.3116, 0.2405, 0.7827], ["O", 0.8583, 0.9428, 0.9106], ["O", 0.1315, 0.0767, 0.5198], ["O", 0.9401, 0.3788, 0.4604], ["O", 0.0281, 0.3777, 0.7072], ["Si", 0.2676, 0.2998, 0.6188], ["N", 0.2283, 0.1449, 0.5991], ["O", 0.8579, 0.8665, 0.4355], ["Si", 0.3656, 0.6069, 0.8327], ["Si", 0.921, 0.8098, 0.9061], ["O", 0.0962, 0.3101, 0.5193]]}, "definitions": "The barrier for holes is the channel's valence edge less the insulator's, and that for electrons is the insulator's conduction edge less the channel's. By our own rule, the glass's valence edge passes over one filled level for every 20 anions, which in oxides usually puts it 0.2 to 0.7 eV under the highest, and with nitrogen can put it further. Its conduction edge passes over up to as many empty levels that are spread over fewer than ten atoms.", "run_times": ["r²SCAN and HSE06 on the channel's crystal in our DFT code (8 atoms): 120 s on 16 vCPUs (Intel Xeon).", "melt, quench and vibrations of the glass with PET-MAD, 6 runs (121 atoms): 1,526 to 1,768 s each on 4 vCPUs (Intel Xeon).", "r²SCAN relaxation of the glass in our DFT code, 6 runs (121 atoms): 119 to 493 s each on 16 vCPUs (AMD EPYC, Intel Xeon).", "levels of the glass in our DFT code, once with HSE06 and twice with dielectric-dependent PBE0, 6 runs (121 atoms): 172 to 542 s each on 16 vCPUs (AMD EPYC, Intel Xeon).", "melt and quench of the insulator on the channel with PET-MAD, 10 runs (238 atoms): 683 to 1,544 s each on 16 vCPUs (AMD EPYC, Intel Xeon).", "r²SCAN relaxation of the stack in our DFT code, 10 runs (238 atoms): 141 to 377 s each on 16 vCPUs (AMD EPYC, Intel Xeon)."]}